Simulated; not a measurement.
{"formula": "Mo2CoB2", "space_group": "Immm", "property": "surface energy and work function", "of": {"face": "(0 1 1)", "termination": "MoB, with Co at 1.13 Å beneath it as cut"}, "method": {"name": "r²SCAN on a slab", "program": "dft", "known_error": "In our r²SCAN tests, work functions were 0.2 eV too low on average and up to 0.7 (37 faces of 16 crystals), and five elements' mean surface energies within 21% of measurement; compounds' are untested."}, "notes": ["The slab has no spin, so any moment that Co would take up at the face is left out.", "The surface stress is rough: in our test on one face of a metal, it went from 0.8 to 1.9 N/m with the mesh and the thickness.", "The slab is bare and stoichiometric. A learned potential (PET-OMat) chose its cut and starting positions, from which r²SCAN relaxed it. A reconstruction may have been missed, and no other thickness was tried."], "structure": {"cell": {"a": 3.154, "b": 4.538, "c": 7.08}, "sites": [["Mo", "4i", 0, 0, 0.2993], ["Co", "2b", 0, 0.5, 0.5], ["B", "4g", 0, 0.2943, 0]], "relaxed_in": "r²SCAN", "starting_structure": "a calculated one from the Materials Project", "slab": {"atoms": 20, "thickness_A": 15.3, "surface_cell": {"a": 3.15, "b": 4.49, "gamma": 69.4}}}, "values": {"surface_energy_J_per_m2": 3.6, "work_function_eV": 3.88, "tensile_surface_stress_averaged_over_directions_N_per_m": 1.0, "outer_atoms_move_out_from_slab_middle_A": {"B": -0.16, "Mo": -0.15}}, "ground_state": {"method": "r²SCAN", "program": "dft", "energy_above_hull_meV_per_atom": 0, "magnetic_order": "none"}, "notes_on_the_results": {"notes": ["The cut breaks 30.2 Mo–B (2.32 Å), 22.6 Mo–Mo (2.84 to 2.85 Å), 15.1 Mo–Co (2.68 Å) and 7.5 B–B (1.87 Å) bonds per nm², for the two new faces together.", "Another cut of this face gives 3.77 J/m²."]}, "run_times": {"this_property": ["The learned potential PET-OMat, first guess at the structure, which DFT may not use (5 atoms): 10 s on 4 vCPUs (Intel Xeon).", "The learned potential PET-OMat, screening and relaxations of candidate slabs, 3 runs (at most 112 atoms): from 27 s (1 face) to 82 s (12 faces) on 16 vCPUs, summing to 2.3 min.", "r²SCAN relaxation in a fixed cell, 6 runs (cell with vacuum): from 34 s (30 atoms, 63 k-points, 5 steps) to 61 s (40 atoms, 54 k-points, 5 steps) on 16 vCPUs, summing to 4.2 min.", "r²SCAN single point, 9 runs: from 24 s (20 atoms, 324 k-points, cell with vacuum) to 69 s (40 atoms, 117 k-points, cell with vacuum) on 16 vCPUs (AMD EPYC), summing to 5.8 min.", "r²SCAN single point, 2 runs (5 atoms): 54 s (4,160 k-points) and 57 s (4,104 k-points) on 4 vCPUs (AMD EPYC).", "Together these used 3.4 vCPU-hours.", "These runs were for 6 cuts of its faces together."]}}